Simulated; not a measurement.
{"formula": "Sr2InGe2", "space_group": "P4/mbm", "property": "plasma frequency and Fermi velocity", "method": {"name": "r²SCAN", "program": "The DFT code and BoltzTraP2 26.3.1", "known_error": "In our tests on 28 metals, its plasma frequencies missed the measured ones by 13% in the median and were mostly too high, most of all in the magnets Fe and FeSn, at 1.7 and 2.6 times the measured."}, "notes": ["BoltzTraP2 interpolated the bands from 90 irreducible k-points. The sums over the Fermi surface are at 300 K, without spin–orbit coupling. The plasma frequency is Drude's, unscreened. All electrons are taken to have one mean free path λ, which isn't calculated. Correlations that make electrons heavier are left out."], "values": {"plasma_frequency_eV": 3.27, "rms_fermi_velocity_1e5_m_per_s": 5.21, "resistivity_times_mean_free_path_1e-16_ohm_m2": 26.1, "lowest_plasma_frequency_eV": 2.73, "highest_plasma_frequency_eV": 3.51, "resistivity_times_mean_free_path_along_best_axis_1e-16_ohm_m2": 25.2, "resistivity_times_mean_free_path_along_worst_axis_1e-16_ohm_m2": 28.0}, "structure": {"cell": {"a": 7.541, "c": 4.808}, "sites": [["Sr", "4g", 0.1762, 0.6762, 0], ["In", "2b", 0, 0, 0.5], ["Ge", "4h", 0.3808, 0.8808, 0.5]], "relaxed_in": "r²SCAN", "starting_structure": "a calculated one from the Alexandria database"}, "ground_state": {"method": "r²SCAN", "program": "dft", "energy_above_hull_meV_per_atom": 56, "magnetic_order": "none"}, "notes_on_the_results": {"notes": ["The plasma frequency is 3.51 eV in the ab plane and 2.73 along c, with a root mean square of 3.27. On their own k-mesh, these sums have 0.41 states per eV and atom at the Fermi level.", "The resistivity times λ is 25.2 × 10⁻¹⁶ Ω m² in the ab plane and 28.0 along c, with a harmonic mean of 26.1."]}, "run_times": {"this_property": ["r²SCAN single point with band energies (10 atoms, 160 k-points, bands at 40 k-points): 20 s on 4 vCPUs (AMD EPYC).", "r²SCAN single point with band energies, 2 runs (10 atoms, 160 k-points): 11 s (bands at 90 k-points) and 16 s (bands at 320 k-points) on 16 vCPUs (AMD EPYC).", "BoltzTraP2, band interpolation and Boltzmann transport, 2 runs (10 atoms, 7 bands): 4 s (40 irreducible k-points) and 5 s (90 irreducible k-points) on 4 vCPUs (AMD EPYC).", "Together these used 9.1 vCPU-minutes."]}}